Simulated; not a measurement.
{"formula": "Ca2ScTaO6", "space_group": "P2_1/c", "property": "Bader charges", "method": {"name": "r²SCAN, with Bader's analysis of the density", "program": "our DFT code", "known_error": "In our tests on over 100 crystals, our DFT code's and VASP's mean charges of an element differed by 0.01 e in the median, and by about 0.3 e at most, in perchlorates, where our DFT code's match a calculation with all the electrons."}, "notes": ["A Bader charge is not an oxidation state: in a salt it's usually smaller, and in an alloy it also counts how the atoms share the space.", "Our own script averages the atoms' charges, and gives any maximum of the density on a bond between two like atoms of a non-metal or metalloid to those atoms.", "The values leave out spin–orbit coupling.", "The remaining notes are on the crystal's structure and ground state.", "In a wide-gap oxide of Ti, V, Nb, Ta, Mo or W, the gap in r²SCAN is typically 0 to 15% below the measured edge of absorption, by our tests."], "structure": {"cell": {"a": 5.487, "b": 5.655, "c": 9.586, "beta": 124.97}, "sites": [["Ca", "4e", 0.2612, 0.0507, 0.7486], ["Sc", "2a", 0, 0, 0], ["Ta", "2d", 0.5, 0, 0.5], ["O", "4e", 0.1598, 0.0337, 0.2573], ["O", "4e", 0.2576, 0.6964, 0.0492], ["O", "4e", 0.3601, 0.2108, 0.0536]], "relaxed_in": "r²SCAN", "starting_structure": "a calculated one from the Materials Project"}, "values": {"mean_charges_e": {"Ca": 1.6, "Sc": 2.11, "Ta": 3.0, "O": -1.38}, "mean_basin_volumes_Å3": {"Ca": 11.6, "Sc": 8.2, "Ta": 8.8, "O": 13.6}}, "ground_state": {"method": "r²SCAN", "program": "our DFT code", "energy_above_hull_meV_per_atom": 0, "magnetic_order": "none"}, "run_times": {"this_property": ["Our DFT code, r²SCAN single point with Bader charges (20 atoms, 150 k-points): 12 s on 16 vCPUs (AMD EPYC)."]}}